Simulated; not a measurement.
{"formula": "CoAs3", "space_group": "Im-3", "property": "the optical frequencies, with the atoms that move in each", "method": {"name": "lattice dynamics at Γ, starting from the crystal as relaxed in MS2", "program": "VASP 6.6.1", "run_in": "MS2", "as_run": ["VASP calculated the vibrations at Γ from displacements in MS2, for the relaxed crystal."], "in_general": "The harmonic frequencies at the zone centre of the primitive cell are calculated in the ground state's own method and magnetic order, for a metal or an insulator. They leave out the longitudinal shift, anharmonicity and the rest of the zone, so they can't show that a crystal is stable. Against 15 or more crystals' measurements, r²SCAN's and HSE06's highest frequency was typically 2 or 3% off, more if soft. Our DFT code gives the force constants, or VASP the forces on displaced atoms, from which our own scripts take them. The scripts impose the crystal's symmetry and the acoustic sum rule, and find the modes."}, "notes": ["VASP calculated the vibrations at Γ from displacements in MS2, for the relaxed crystal."], "structure": {"cell": {"a": 8.149}, "sites": [["Co", "8c", 0.25, 0.25, 0.25], ["As", "24g", 0, 0.1501, 0.3428]], "relaxed_in": "MS2", "starting_structure": "a measured one from the Crystallography Open Database"}, "values": {"lowest_optical_vibration_at_Γ_in_cm⁻¹": 126, "highest_vibration_at_Γ_without_the_longitudinal_shift_in_cm⁻¹": 331}, "notes_on_the_results": {"notes": ["Optical vibrations at Γ in cm⁻¹, each with the element that has the largest share of its kinetic energy: 126 (×3, 98% As), 130 (×3, 100% As), 165 (65% As), 166 (×3, 86% As), 176 (×3, 100% As), 186 (×2, 64% As), 204 (×2, 100% As), 213 (×3, 90% As), 223 (×3, 100% As), 225 (100% As), 246 (×3, 66% As), 247 (×3, 100% As), 259 (100% As), 273 (×2, 100% As), 300 (×3, 79% Co), 313 (65% Co), 313 (×3, 64% Co), 325 (×2, 64% Co), 331 (×3, 75% Co). In a polar crystal these are the transverse frequencies.", "Each element's frequency in cm⁻¹, if one of its atoms moved in every primitive cell, all in step, with the other atoms held, as a root mean square over sites and directions: Co 285 and As 211. The root mean square of all the frequencies at Γ, with the three acoustic ones as zero, is 232 cm⁻¹."]}, "run_times": {"this_calculation": ["VASP, MS2 forces in one displaced cell for Γ phonons, 6 runs (16 atoms, 6×6×6 k-mesh): 20 to 50 min each on 16 vCPUs, summing to 3.5 h."]}}